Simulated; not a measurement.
{"formula": "LaCrFe11", "space_group": "Imm2", "property": "relaxed structure and formation energy", "method": {"name": "r²SCAN", "program": "dft", "known_error": "On magnetic metals in our tests, it missed measured formation enthalpies by 0.08 eV per atom and volumes by 2% on average. Its competing phases and elements may have used any of our builds. Put on one zero, their energies agreed within 0.13 meV per atom in nine of ten, but about one magnetic run in fifty ended in another state."}, "notes": ["A learned potential took the relaxation's first steps, and DFT finished it. No distortion of lower symmetry was looked for, except any that an order of spins or orbitals brings, so the crystal may be unstable against one.", "The hull is built from a list of measured and predicted phases of these elements, in the same method. Most of those were relaxed by a learned potential and then loosely by DFT, which in a few left the potential's cell as it was.", "In our tests the cohesive energies of 22 transition metals missed by 0.4 eV per atom on average, and a compound carries its elements' errors in proportion.", "The states at the Fermi level are averaged over about 0.1 eV.", "A label such as Fe1 counts that element's sites, in the structure's order.", "Our list of phases has no other structure of this formula, so none was compared.", "r²SCAN puts the magnetic metals Cr, Fe and Co too low in energy beside many of their compounds, so one that has been made can seem unstable, most of all where that element is among its competing phases. In our tests, the formation energies of CoSb, Co₂P, Zr₂Co, HfCo₂, FeGe, FeSi and Cr₃Si lay about 0.1 to 0.2 eV per atom above measured ones, but those of Pt's alloys with Cr or Fe (CrPt₃, FePt, FePt₃ and Fe₃Pt) lay about as far below.", "r²SCAN can give a metal moments that are too large, or that the real one lacks, and can choose the wrong order."], "values": {"formation_energy_eV_per_atom": 0.085, "energy_above_hull_meV_per_atom": 85, "cohesive_energy_eV_per_atom": 4.43, "band_gap_eV": 0.0, "states_at_fermi_level_per_eV_per_atom": 0.62, "unenhanced_sommerfeld_coefficient_mJ_per_K2_per_mol_of_atoms": 1.47, "density_g_per_cm3": 7.45, "volume_Å3_per_atom": 13.8, "magnetic_order": "ferrimagnetic", "kind_of_order_is_decided_in_this_method": true, "net_moment_μB_per_formula_unit": 24.72, "dimensions_of_bonding": 3, "is_polar": true, "nearest_neighbours_Å": {"Cr–Fe": 2.38, "Fe–Fe": 2.38, "La–Fe": 3.07}, "neighbours": {"La": "19 Fe at 3.07 to 3.33 Å and 1 Cr at 3.22 Å", "Cr": "13 Fe at 2.38 to 2.95 Å and 1 La at 3.22 Å", "Fe1": "1 Cr at 2.38 Å, 12 Fe (6 at 2.63, 2 at 2.66 and 4 at 2.93 Å) and 1 La at 3.10 Å", "Fe2": "10 Fe at 2.46 to 2.84 Å and 2 La at 3.14 Å [distorted icosahedron]", "Fe3": "8 Fe (4 at 2.47, 2 at 2.61 and 2 at 2.79 Å), 2 Cr at 2.64 Å and 2 La at 3.20 Å [distorted icosahedron]", "Fe4": "9 Fe at 2.47 to 2.84 Å, 1 Cr at 2.68 Å and 2 La at 3.07 Å [distorted icosahedron]", "Fe5": "11 Fe at 2.42 to 2.93 Å, 2 Cr at 2.95 Å and 1 La at 3.08 Å", "Fe6": "9 Fe at 2.38 to 2.68 Å, 1 Cr at 2.67 Å and 2 La at 3.24 and 3.33 Å [icosahedron]"}, "lowest_mixture_of_other_formulas": [{"formula": "Fe", "share_of_atoms": 0.846}, {"formula": "Cr", "share_of_atoms": 0.077}, {"formula": "La", "share_of_atoms": 0.077}], "energy_above_that_mixture_meV_per_atom": 85}, "structure": {"cell": {"a": 4.797, "b": 8.587, "c": 8.708}, "sites": [["La", "2a", 0, 0, 0], ["Cr", "2a", 0, 0, 0.3698], ["Fe", "2a", 0, 0, 0.6436], ["Fe", "2b", 0, 0.5, 0.2677], ["Fe", "2b", 0, 0.5, 0.7431], ["Fe", "4d", 0, 0.2778, 0.5092], ["Fe", "4d", 0, 0.359, 0.0092], ["Fe", "8e", 0.248, 0.2487, 0.7555]], "relaxed_in": "r²SCAN", "before_relaxation": {"source": "a guess, made by putting other elements into another crystal's structure, and relaxing or resizing it with learned potentials", "space_group": "Imm2", "cell": {"a": 4.773, "b": 8.603, "c": 8.702}, "sites": [["La", "2a", 0, 0, 0], ["Cr", "2a", 0, 0, 0.3682], ["Fe", "2a", 0, 0, 0.6454], ["Fe", "2b", 0, 0.5, 0.2683], ["Fe", "2b", 0, 0.5, 0.7428], ["Fe", "4d", 0, 0.2742, 0.5081], ["Fe", "4d", 0, 0.3592, 0.0093], ["Fe", "8e", 0.2479, 0.2487, 0.7551]]}}, "notes_on_the_results": {"notes": ["The formation energy is relative to double hcp La, antiferromagnetic bcc Cr and ferromagnetic bcc Fe.", "The relaxed crystal is itself among the listed phases, one built by analogy with a form of YCrFe₁₁."]}, "run_times": {"relaxation_and_ground_state": ["The learned potential PET-OMat, first guess at the structure, which DFT may not use (13 atoms): 8 s on 4 vCPUs (Intel Xeon).", "r²SCAN single point (13 atoms, 72 k-points, spin-polarised): 4.2 min on 4 vCPUs (AMD EPYC).", "r²SCAN relaxation, 2 runs (13 atoms, 256 k-points, spin-polarised): 36 s (8 steps) and 66 s (7 steps) on 16 vCPUs (AMD EPYC).", "r²SCAN single point, 61 runs (spin-polarised): from 14 s to 4.7 min (both of those: 13 atoms, 256 k-points, light settings) on 16 vCPUs, summing to 43 min.", "r²SCAN single point with band energies (13 atoms, 540 k-points, bands at 228 k-points, spin-polarised): 66 s on 16 vCPUs (AMD EPYC).", "Together these used 12 vCPU-hours."]}}